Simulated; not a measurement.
{"formula": "ZrTiO4", "space_group": "P2/c", "property": "point defect", "of": {"defect": "Al on Ti's site"}, "method": {"name": "r²SCAN supercell at one k-point, searched from several starting structures in PBEsol, relaxed in VASP, given its energies by single points in our DFT code, corrected for its size, and set against HSE06's band edges", "program": "VASP 6.6.1 for the supercells' structures, with our DFT code for their energies, our DFT code for the band edges and the permittivity, and pydefect 0.10.1 for the correction", "known_error": "Twenty-four acceptors' levels were 0.26 eV from measured ones on average, and mostly too deep; formation energies were 0.5 eV off for Schottky and Frenkel pairs, nearly all in halides, and a like calculation of neutral oxygen vacancies was 0.8 eV off. All those tests but the oxygen vacancies' had VASP's energies for the supercells, and not our DFT code's. The cells weren't relaxed again in our DFT code, which would usually change the energies only slightly. A capture's relaxation and emission peak are more sensitive to that."}, "notes": ["Charges from +1 to −1 were calculated, in a supercell of 96 atoms whose images lie 10.4 Å apart. There, at one mean-value k-point, away from Γ, VASP relaxed nine defect structures with PBEsol, and then, with r²SCAN, the best at each charge that the defect held. A relaxation stops, often at its first step in the second functional, once it is predicted to gain under 4 meV more in the first or 8 meV in the second, and that gain is counted. One that runs out of steps may have up to 50 meV left. The size correction (after Kumagai and Oba) uses a static permittivity of 20 to 43 by axis.", "The remaining notes are on the crystal's structure and ground state.", "In a wide-gap oxide of Ti, V, Nb, Ta, Mo or W, the gap in r²SCAN is typically 0 to 15% below the measured edge of absorption, by our tests."], "caution": "Some of these results are doubtful; see the notes after them.", "values": {"host_band_gap_eV": 4.74, "stable_charges": [1, 0, -1], "transition_levels": [{"charges": "+1/0", "above_valence_band_eV": 0.94, "below_conduction_band_eV": 3.81}, {"charges": "0/-1", "above_valence_band_eV": 0.99, "below_conduction_band_eV": 3.75}], "formation_energy_with_fermi_level_at_valence_band_top_eV": {"+1": null, "0": 2.01, "-1": 3.0}, "formation_energy_with_fermi_level_in_mid_gap_eV": 0.63, "growth_for_these_energies": {"favours_the_defect": "most", "chemical_potentials_from_elements_at_0_K_eV": {"Al": -6.62, "Ti": -7.78}, "in_equilibrium_with": ["O₂ gas at 1000 K and 1 bar", "solid TiO₂ from the Materials Project", "solid Al₂O₃ from the Materials Project"]}, "unpaired_electrons": {"+1": null, "0": 1, "-1": 0}, "capture_of_a_carrier": {"charge_before": 0, "captures": "electron", "zero_phonon_line_eV": 3.75, "relaxation_energy_eV": null, "mean_phonon_energy_meV": null, "huang_rhys_factor": null, "classical_barrier_to_nonradiative_capture_eV": null, "emission_peak_if_radiative_eV": null, "emission_width_at_300_K_eV": null}}, "structure": {"cell": {"a": 4.901, "b": 5.186, "c": 5.047, "beta": 97.34}, "sites": [["Zr", "2e", 0, 0.237, 0.25], ["Ti", "2f", 0.5, 0.6948, 0.25], ["O", "4g", 0.239, 0.0776, 0.5915], ["O", "4g", 0.2558, 0.4355, 0.9941]], "relaxed_in": "r²SCAN", "starting_structure": "a calculated one from the Alexandria database"}, "ground_state": {"method": "r²SCAN", "program": "our DFT code", "energy_above_hull_meV_per_atom": 5, "magnetic_order": "none"}, "notes_on_the_results": {"notes": ["Aligned by the mean electrostatic potential, HSE06's valence-band top lies 0.70 eV below r²SCAN's, and its conduction-band bottom 0.58 eV above r²SCAN's, whose gap is 3.46 eV with the supercell's settings. Unless it is said below, a deep level stays put while those edges move, so its depth changes by that edge's shift.", "The formation energies and levels are from single points in our DFT code with r²SCAN, at the same k-point, on the structures that VASP relaxed: the perfect cell's and the defect's at charges of +1, 0 and −1. The elements' energies are our DFT code's too, as the chemical potentials are. The structures, the spins, the orbitals that decide which states count and the relaxation that follows a capture are VASP's. So are r²SCAN's own gap and band edges above, and the energy by which the perfect crystal traps a carrier, which therefore compares only roughly with the energies here.", "At a charge of −1, it has 6 O at 1.84 to 2.07 Å, where Ti had 6 O at 1.85 to 2.12 Å. At a charge of 0, with one unpaired electron and 64% of the atoms' spin on one O, it has 6 O at 1.83 to 2.08 Å, where Ti had 6 O at 1.85 to 2.12 Å. At a charge of +1, it has 6 O at 1.78 to 2.16 Å, where Ti had 6 O at 1.85 to 2.12 Å, and lies 0.3 Å off the site, and one O atom has moved 0.8 Å off its site, and two O have formed a bond of 1.53 Å.", "These energies put the crystal 5 meV per atom above its competing phases of other formulas, which is within the functional's error, so it is taken as level with them, which narrows the chemical potentials' range or fixes them.", "At a charge of 0 the defect can capture an electron from the conduction-band bottom, which frees 3.75 eV. The energy that the atoms then give to phonons is too sensitive to the small forces that were left on the initial structure, so it isn't given, and nor is what follows from it. Any error in HSE06's gap passes into these energies. The electron is taken from its band's edge, though by this method it first traps itself in this crystal, by 0.45 eV, which would lower the zero-phonon line by as much.", "O₂ is taken as no richer than at 1000 K and 1 bar, and all else is at 0 K. With the Fermi level less than 1.75 eV below the conduction-band bottom its energy is below zero, so it would form until it had pushed the Fermi level back.", "The charge 0 is stable by only 0.03 eV, which is within this method's error, so it may not be stable at all. This Al has no valence electron left to give once the defect's charge is −1, so at +1 the further holes are on the host's atoms. Only the nearest neighbours are listed, so longer bonds may be left out. In such a compound of Ti, HSE06's gap may be too wide as well as too narrow, and the levels' depths err with it. The edges' error also passes into the formation energies of charged states, and of those with a shallow or localised carrier.", "With two or more holes, this defect may have a lower structure than the search found, since two O atoms can then bond, and not every pair was tried. So the values that this is likeliest to change aren't given, and the others are for the structures that were found."]}, "run_times": {"this_property": ["Our DFT code, r²SCAN single point (12 atoms, 90 k-points): 8 s on 4 vCPUs (AMD EPYC).", "Our DFT code, HSE06 single point with band energies (12 atoms, 40 k-points, bands at 6 k-points): 50 s on 16 vCPUs (AMD EPYC).", "Our DFT code, r²SCAN single point with band energies (12 atoms, 160 k-points, bands at 4 k-points): 12 s on 4 vCPUs (AMD EPYC).", "Our DFT code, r²SCAN DFPT Γ-point phonons, permittivity and Born charges with their ground state (12 atoms, 90 k-points, further k-points of its own for the field's response): 20 s on 16 vCPUs (AMD EPYC).", "pydefect, finite-size charge corrections, 10 runs: 3 s each on 4 vCPUs (AMD EPYC), summing to 30 s.", "Our DFT code, r²SCAN single point, 4 runs (96 atoms, 1 k-point): from 27 s to 58 s (spin-polarised) on 4 vCPUs (Intel Xeon), summing to 2.4 min.", "Its runs, timed or not, include those on the perfect crystal, and any on an element, but not those behind its hull of competing phases."]}}